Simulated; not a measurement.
{"material": "amorphous SiO₂/largely crystalline HfO₂ with an oxide layer of 50% Nb and 50% Sn", "family": "dipole layers between amorphous silica and largely crystalline hafnia", "design": {"dopant": "Sn", "codopant": "Nb", "share": 50}, "added_cations_1e14_per_cm2": {"Nb": 3.63, "Sn": 3.63}, "method": "Learned potentials made this structure. NEP89 quenched the two films, and PET-MAD relaxed them, and then, with every mass set to 25 u, melted the middle of the stack at 5000 K, held it at 3200 K for 4.5 ps, cooled it to 1400 K in 9 ps and then to 100 K, and relaxed it. r²SCAN at 500 eV (PAW, Γ point, dipole correction) then relaxed it for up to 12 steps, towards 0.12 eV/Å. Atoms tagged 0 stayed where the potentials put them, and those tagged 2 moved as one body. The undoped stacks' and crystalline oxides' values were calculated beforehand in the DFT code, with the same PAW files. A threshold shift is the vacuum step of a blank, which is the same stack with a layer of HfO₂, less this stack's.", "check_against_measurements": "This method missed its check: for six elements, differences between mean shifts were 0.32 V off, where 0.25 was allowed and predicting no change gives 0.44. That supports a large change's direction, and not its size. The other quantities are unchecked. No measured shift was compared for Nb. No measured shift was compared for Sn.", "limits": "There is no silicon channel, gate metal or fixed charge, and the layer was put at the interface by hand. The potentials have no explicit long-range electrostatics. PET-MAD's energies favour large dipoles more than r²SCAN's do, so it probably exaggerates differences between layers. The slab's free faces can set its gap. The melt's height is fixed by an assumed volume for each oxide, which the added thickness mostly repeats.", "note": "This is one small glass. Its step scatters from glass to glass by 0.6 to 1.2 V, depending on the layer, so only the mean of many is a prediction. A state's shares are as the DFT code divides it among the atoms, and another division would give other shares.", "zero_of_the_shifts": "The blank only adds HfO₂ to HfO₂, which should shift nothing, yet its vacuum step lies 0.26 ± 0.05 V from that of the stack with no layer, for an unknown cause. So the zero of these shifts is unsure by about that much, and those from the blank were mostly more negative than the measured ones. This layer's mean shift is negative from the blank and positive from the stack with no layer, so the calculation doesn't show which way it moves a threshold.", "threshold_shift_of_all_cells_V": {"mean": -0.095, "standard_error": 0.073, "cells": 119, "mean_from_the_stack_with_no_layer": 0.182}, "r2SCAN": {"vacuum_step_hafnia_less_silica_eV": -2.057, "slab_gap_eV": 2.415, "highest_filled_state_shares": {"Si": 0.02, "O": 0.96, "Hf": 0.0, "Sn": 0.02, "Nb": 0.0}, "lowest_empty_state_shares": {"Si": 0.02, "O": 0.49, "Hf": 0.05, "Sn": 0.29, "Nb": 0.14}, "threshold_shift_V": 0.79, "largest_force_left_eV_per_angstrom": 0.117, "dopants": {"Nb": {"effective_coordination_number": 4.28, "oxygen_bond_angstrom": 1.898, "share_of_its_oxygens_on_Si": 0.44, "share_of_its_oxygens_on_Hf": 0.44}, "Sn": {"effective_coordination_number": 4.85, "oxygen_bond_angstrom": 2.018, "share_of_its_oxygens_on_Si": 0.53, "share_of_its_oxygens_on_Hf": 0.37}}, "Si_O_Si_bridges": 39, "oxygens_on_one_Si": 18, "O_O_bonds": 0}, "structure_from_the_learned_potentials": {"cell_angstrom": [10.5, 10.5, 30.0], "elements": "Si O Si O O O O O O Si O O Si O O O Si O O O Si O O O Si O O O O O Si O Si Si Si Si Si Si O O O O O Si Si O O O Si O O Si O Si Si O O Si O Si O O O O Si O O O O O Si O O O O Hf O O O O Hf O O Hf O Hf Hf O O O O O Hf O Hf O Hf O Hf Hf Hf O Hf O Hf O Hf O Hf O O Hf O O Hf O Hf O O O O O O Hf Hf Hf Hf O O O O Hf O O O O O O O O O Hf O O Sn O O O Sn O O Sn O O O O O O Sn O Nb O O O O Nb O Nb O Nb", "tags": "11010110011110111000000011111010111100011100100100101001100110111001000112222112122212121111211211121212221122211211221112111221122222221111221211111111111111111111111111", "positions_angstrom": [[6.459, 2.649, 14.409], [4.038, 6.73, 17.129], [9.562, 9.841, 6.758], [8.641, 5.809, 15.799], [8.583, 8.67, 6.15], [1.423, 1.919, 12.693], [9.256, 2.674, 12.538], [3.155, 3.699, 8.314], [9.185, 4.072, 6.054], [5.102, 6.289, 13.397], [0.082, 5.222, 11.53], [0.01, 9.255, 12.701], [7.806, 7.855, 9.92], [2.905, 9.26, 8.046], [4.246, 8.759, 10.195], [5.595, 3.612, 10.003], [3.199, 9.853, 9.558], [1.441, 1.63, 7.749], [7.373, 2.01, 6.233], [2.531, 6.176, 7.763], [7.741, 3.559, 6.685], [5.068, 5.57, 8.043], [2.299, 7.861, 5.823], [6.284, 1.317, 8.505], [0.436, 8.86, 14.229], [1.32, 2.805, 10.067], [8.714, 9.041, 10.619], [4.075, 6.018, 14.663], [6.438, 1.011, 14.341], [8.574, 0.166, 7.775], [9.07, 8.789, 12.179], [7.752, 3.458, 8.34], [5.191, 8.503, 11.454], [6.728, 2.658, 9.344], [4.515, 4.246, 11.073], [6.507, 10.08, 13.584], [7.122, 0.737, 7.248], [2.515, 6.272, 6.146], [0.587, 4.054, 7.769], [9.595, 8.461, 15.033], [3.626, 3.083, 11.698], [3.637, 5.355, 10.207], [2.121, 0.061, 5.845], [1.067, 1.28, 6.18], [7.87, 3.165, 11.91], [4.037, 5.784, 5.669], [10.129, 0.573, 5.846], [3.881, 0.845, 9.741], [3.575, 5.255, 8.598], [0.416, 9.106, 7.27], [6.262, 9.153, 14.932], [7.108, 8.424, 6.849], [7.981, 4.763, 11.662], [5.492, 5.781, 6.483], [1.964, 9.177, 6.72], [6.509, 7.736, 10.888], [5.613, 9.891, 12.256], [1.657, 3.068, 8.485], [7.347, 8.009, 8.409], [1.432, 3.503, 15.936], [8.751, 6.536, 9.993], [6.373, 9.893, 6.69], [4.534, 7.602, 12.622], [1.966, 10.073, 10.619], [9.105, 5.888, 11.439], [0.985, 2.749, 5.471], [1.237, 5.369, 5.598], [7.658, 2.244, 10.598], [6.233, 7.219, 6.217], [6.572, 4.59, 6.157], [0.334, 4.105, 6.168], [1.147, 10.169, 14.894], [9.434, 1.473, 18.933], [2.324, 8.017, 22.708], [0.56, 3.084, 24.524], [4.072, 6.903, 22.995], [5.818, 5.497, 22.509], [0.635, 1.338, 20.832], [4.008, 1.341, 20.883], [7.577, 0.277, 24.46], [5.76, 0.0, 20.413], [4.068, 3.088, 24.522], [0.567, 0.275, 24.466], [4.066, 1.652, 22.997], [3.247, 8.961, 15.763], [0.572, 6.9, 23.002], [9.212, 5.329, 20.429], [7.564, 3.086, 24.519], [7.613, 1.347, 20.791], [5.71, 1.533, 19.041], [9.281, 6.545, 18.849], [5.514, 9.354, 18.473], [9.315, 4.236, 24.097], [9.43, 9.085, 18.803], [7.699, 7.876, 18.969], [2.311, 0.24, 22.512], [9.374, 10.454, 20.364], [4.146, 9.28, 20.604], [3.975, 2.643, 19.218], [2.314, 4.235, 24.097], [2.354, 10.395, 20.384], [5.816, 2.768, 22.702], [0.622, 7.868, 19.082], [4.065, 5.527, 24.463], [0.562, 1.65, 22.995], [4.079, 8.336, 24.523], [7.577, 2.335, 18.903], [2.319, 3.783, 18.936], [5.817, 4.237, 24.091], [7.572, 8.336, 24.521], [5.823, 8.02, 22.7], [4.005, 7.747, 19.089], [7.481, 4.08, 20.121], [9.315, 5.496, 22.516], [2.25, 5.171, 20.428], [7.967, 9.5, 13.156], [9.325, 9.488, 24.093], [9.326, 8.018, 22.708], [2.359, 1.276, 18.835], [6.558, 6.532, 14.053], [8.352, 3.734, 17.689], [0.577, 8.333, 24.529], [1.472, 7.591, 14.253], [5.821, 5.327, 20.4], [7.853, 7.591, 15.154], [7.568, 1.652, 22.991], [5.825, 9.485, 24.092], [5.067, 3.992, 18.049], [7.313, 8.24, 16.983], [5.82, 0.243, 22.509], [7.563, 5.529, 24.469], [7.572, 6.903, 22.996], [4.069, 0.277, 24.465], [2.314, 2.764, 22.712], [9.321, 0.243, 22.505], [2.309, 5.492, 22.513], [0.496, 6.578, 20.845], [5.907, 6.75, 19.005], [4.077, 6.593, 20.841], [7.478, 9.349, 20.372], [0.566, 5.525, 24.474], [2.324, 9.486, 24.097], [7.58, 6.61, 20.887], [9.314, 2.77, 22.703], [0.466, 3.333, 11.846], [5.126, 5.107, 12.301], [5.287, 3.401, 15.195], [0.265, 4.069, 20.29], [4.445, 4.838, 16.348], [3.496, 0.538, 13.489], [2.294, 2.159, 15.725], [0.707, 2.505, 19.076], [4.548, 0.541, 16.325], [6.577, 2.99, 12.849], [8.966, 7.157, 12.491], [0.336, 3.276, 17.178], [4.177, 4.078, 20.623], [2.299, 6.538, 19.075], [2.78, 1.3, 11.385], [2.362, 9.016, 18.839], [9.115, 4.071, 16.032], [7.903, 3.052, 15.079], [2.426, 4.756, 16.174], [7.312, 0.808, 17.246], [1.137, 7.493, 17.009], [2.516, 7.293, 15.851], [0.602, 9.309, 20.634], [2.891, 0.403, 15.143], [0.252, 3.915, 14.884], [6.08, 10.082, 16.778]]}, "structure_after_r2SCAN": {"cell_angstrom": [10.5, 10.5, 30.0], "elements": "Si O Si O O O O O O Si O O Si O O O Si O O O Si O O O Si O O O O O Si O Si Si Si Si Si Si O O O O O Si Si O O O Si O O Si O Si Si O O Si O Si O O O O Si O O O O O Si O O O O Hf O O O O Hf O O Hf O Hf Hf O O O O O Hf O Hf O Hf O Hf Hf Hf O Hf O Hf O Hf O Hf O O Hf O O Hf O Hf O O O O O O Hf Hf Hf Hf O O O O Hf O O O O O O O O O Hf O O Sn O O O Sn O O Sn O O O O O O Sn O Nb O O O O Nb O Nb O Nb", "tags": "11010110011110111000000011111010111100011100100100101001100110111001000112222112122212121111211211121212221122211211221112111221122222221111221211111111111111111111111111", "positions_angstrom": [[6.641, 2.245, 14.404], [4.278, 6.245, 16.909], [9.562, 9.841, 6.758], [8.847, 5.216, 15.672], [8.583, 8.67, 6.15], [1.468, 1.749, 12.694], [9.357, 2.558, 12.489], [3.155, 3.699, 8.314], [9.185, 4.072, 6.054], [5.148, 5.913, 13.348], [0.092, 5.136, 11.658], [0.203, 8.845, 12.537], [7.837, 7.669, 9.87], [2.905, 9.26, 8.046], [4.186, 8.488, 10.241], [5.553, 3.51, 9.922], [3.232, 9.68, 9.598], [1.441, 1.63, 7.749], [7.373, 2.01, 6.233], [2.531, 6.176, 7.763], [7.741, 3.559, 6.685], [5.068, 5.57, 8.043], [2.299, 7.861, 5.823], [6.284, 1.317, 8.505], [0.568, 8.411, 14.065], [1.267, 2.799, 10.038], [8.767, 8.843, 10.537], [4.05, 5.492, 14.506], [6.439, 0.648, 14.258], [8.574, 0.166, 7.775], [9.179, 8.656, 12.083], [7.752, 3.458, 8.34], [5.23, 8.188, 11.419], [6.752, 2.627, 9.328], [4.473, 4.096, 10.981], [6.752, 9.792, 13.45], [7.122, 0.737, 7.248], [2.515, 6.272, 6.146], [0.587, 4.054, 7.769], [9.717, 8.029, 14.854], [3.55, 2.959, 11.609], [3.632, 5.3, 10.213], [2.121, 0.061, 5.845], [1.067, 1.28, 6.18], [7.95, 3.03, 11.905], [4.037, 5.784, 5.669], [10.129, 0.573, 5.846], [4.027, 0.598, 9.887], [3.575, 5.255, 8.598], [0.416, 9.106, 7.27], [6.654, 8.703, 14.7], [7.108, 8.424, 6.849], [7.989, 4.632, 11.684], [5.492, 5.781, 6.483], [1.964, 9.177, 6.72], [6.526, 7.436, 10.796], [5.787, 9.528, 12.196], [1.657, 3.068, 8.485], [7.347, 8.009, 8.409], [1.664, 2.914, 15.832], [8.804, 6.36, 9.962], [6.373, 9.893, 6.69], [4.649, 7.293, 12.646], [1.961, 9.95, 10.592], [9.108, 5.749, 11.438], [0.985, 2.749, 5.471], [1.237, 5.369, 5.598], [7.676, 2.182, 10.57], [6.233, 7.219, 6.217], [6.572, 4.59, 6.157], [0.334, 4.105, 6.168], [1.327, 9.67, 14.77], [9.664, 0.648, 18.693], [2.52, 7.115, 22.461], [0.757, 2.181, 24.276], [4.269, 6.001, 22.747], [6.015, 4.594, 22.262], [0.834, 0.473, 20.592], [4.206, 0.488, 20.629], [7.773, -0.626, 24.212], [5.963, -0.797, 20.147], [4.265, 2.185, 24.274], [0.764, -0.628, 24.218], [4.263, 0.75, 22.749], [3.432, 8.394, 15.504], [0.769, 5.998, 22.754], [9.394, 4.465, 20.165], [7.761, 2.184, 24.272], [7.83, 0.487, 20.537], [5.932, 0.839, 18.832], [9.512, 5.718, 18.601], [5.64, 8.68, 18.253], [9.512, 3.334, 23.849], [9.645, 8.26, 18.561], [7.933, 7.044, 18.745], [2.508, -0.662, 22.264], [9.585, 9.599, 20.113], [4.358, 8.458, 20.409], [4.178, 1.86, 19.055], [2.511, 3.333, 23.849], [2.55, 9.56, 20.145], [6.013, 1.866, 22.454], [0.838, 7.031, 18.829], [4.262, 4.625, 24.215], [0.759, 0.748, 22.747], [4.275, 7.433, 24.276], [7.834, 1.557, 18.71], [2.52, 2.97, 18.714], [6.014, 3.335, 23.843], [7.769, 7.434, 24.274], [6.02, 7.118, 22.452], [4.214, 6.988, 18.898], [7.656, 3.227, 19.976], [9.512, 4.594, 22.268], [2.438, 4.361, 20.187], [8.28, 9.679, 12.959], [9.522, 8.586, 23.845], [9.523, 7.116, 22.46], [2.566, 0.471, 18.608], [6.554, 6.002, 14.129], [8.663, 3.096, 17.658], [0.774, 7.43, 24.281], [1.573, 7.121, 14.043], [5.971, 4.473, 20.093], [8.061, 6.973, 14.994], [7.764, 0.75, 22.743], [6.022, 8.583, 23.844], [5.249, 3.499, 18.106], [7.462, 7.564, 16.802], [6.016, -0.659, 22.262], [7.76, 4.626, 24.221], [7.769, 6.001, 22.748], [4.266, -0.626, 24.217], [2.51, 1.862, 22.464], [9.518, -0.66, 22.257], [2.505, 4.59, 22.266], [0.704, 5.711, 20.597], [6.111, 6.014, 18.787], [4.27, 5.729, 20.591], [7.668, 8.517, 20.112], [0.763, 4.623, 24.226], [2.52, 8.583, 23.849], [7.793, 5.757, 20.619], [9.511, 1.868, 22.455], [0.581, 3.232, 11.86], [5.225, 4.82, 12.197], [5.515, 2.953, 15.29], [0.457, 3.209, 20.069], [4.64, 4.357, 16.35], [3.58, 0.143, 13.287], [2.527, 1.577, 15.595], [0.919, 1.675, 18.851], [4.733, -0.086, 16.159], [6.721, 2.771, 12.909], [8.829, 7.04, 12.485], [0.544, 2.554, 17.01], [4.328, 3.207, 20.509], [2.525, 5.726, 18.822], [2.855, 1.077, 11.454], [2.568, 8.222, 18.61], [9.367, 3.484, 15.964], [8.124, 2.456, 15.074], [2.664, 4.133, 16.16], [7.528, 0.1, 17.052], [1.327, 6.774, 16.766], [2.683, 6.731, 15.546], [0.806, 8.453, 20.392], [3.09, -0.148, 14.976], [0.505, 3.465, 14.813], [6.26, 9.423, 16.589]]}, "run_times": ["melt and quench of 2 cells with the learned potential PET-MAD, 64 runs (170 atoms): 2,131 to 8,545 s each on 4 vCPUs (AMD EPYC, Intel Xeon).", "r²SCAN relaxation, 128 runs (170 atoms): 104 to 881 s each on 16 vCPUs (AMD EPYC, Intel Xeon).", "HSE06 single point, 3 runs (170 atoms): 659 to 1,040 s each on 16 vCPUs (AMD EPYC, Intel Xeon)."]}